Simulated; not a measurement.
{"formula": "Hf2FeNiBi2", "space_group": "I-42d", "property": "spin–orbit splittings at the band edges", "method": {"name": "r²SCAN with spin–orbit coupling", "program": "dft", "known_error": "In our tests on 11 semiconductors with no atom heavier than tellurium, r²SCAN's split-off energies were typically 5% under the measured ones (in Carrier and Wei, arXiv:cond-mat/0403409), while its gaps are usually too narrow, and its spin splittings have had only one test against measurement (Sakano et al., arXiv:1205.3005)."}, "notes": ["The bands, and so the gap, were made self-consistent with spin–orbit coupling, with no atom moved.", "Coordinates of k are in the reciprocal axes of the conventional cell.", "The remaining notes are on the crystal's structure and ground state.", "r²SCAN puts the magnetic metals Cr, Fe and Co too low in energy beside many of their compounds, so one that has been made can seem unstable, most of all where that element is among its competing phases."], "caution": "The crystal's structure or ground state is in some doubt; see the notes after the results.", "values": {"r²SCAN_gap_without_the_coupling_eV": 0.71, "r²SCAN_gap_with_the_coupling_eV": 0.69, "valence_top_at": "near k = (0.54, 0.46, 0.25)", "conduction_bottom_at": "near k = (0.01, 0, 0.74)", "valence_spin_splitting_meV": 19, "valence_spin_splitting_coefficient_α_eV_Å": 0.09, "conduction_spin_splitting_meV": 2}, "structure": {"cell": {"a": 6.181, "c": 12.339}, "sites": [["Hf", "8d", 0.2431, 0.25, 0.125], ["Fe", "4a", 0, 0, 0], ["Ni", "4b", 0, 0, 0.5], ["Bi", "8d", 0.7517, 0.25, 0.125]], "relaxed_in": "r²SCAN", "starting_structure": "a calculated one from the Open Quantum Materials Database"}, "ground_state": {"method": "r²SCAN", "program": "dft", "energy_above_hull_meV_per_atom": 69, "magnetic_order": "none"}, "notes_on_the_results": {"notes": ["Without the coupling, neither edge is a threefold level that lies clear of the other bands, so no split-off energy is given.", "Spins at the valence edge: the band's two branches lie 19 meV apart. The edge lies 0.141 Å⁻¹ from the zone-boundary point k = (0.5, 0.5, 0), where time reversal makes them meet, and 2.2 meV higher than the band there. Near that point they part by 2αk, with a linear coefficient α of 0.09 eV Å along [0 0 1], under 0.05 along [1 1 0], and next to nothing at right angles to both. The spins keep mostly to one axis, along [1 −1 0]. Their component along it makes up 100% of their squared length, with each direction of k weighted by its splitting squared. The points that are equivalent to it, or nearly, have other axes, and over them all the share is 50%. Rashba's pattern makes up 50% of the spins' squared length, with the same weights.", "Spins at the conduction edge: the band's two branches lie 2.3 meV apart. The edge lies 0.133 Å⁻¹ from the zone-boundary point k = (0, 0, 1), where time reversal makes them meet, and 52 meV lower than the band there. That is more than the splitting, so the edge has been moved by something else, and no linear coefficient describes it.", "The remaining notes are on the crystal's structure and ground state.", "Spin–orbit coupling narrows the gap in r²SCAN little, if at all. In our tests on such compounds of Pb, Bi or Po, that gap was typically 20 to 30% narrower than HSE06's, which may itself be too wide."]}, "run_times": {"this_property": ["r²SCAN+SOC single point with band energies (12 atoms, 75 k-points, with a search for the band edges over many further k-points): 58 s on 16 vCPUs (AMD EPYC)."]}}